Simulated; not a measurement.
{"formula": "Ag2HgNpO6", "space_group": "P-1", "property": "band gap", "method": {"name": "HSE06, without phonons or spin–orbit coupling, but for the values that name the coupling", "program": "dft", "known_error": "We have no test on such magnets, and in our tests on 44 magnetic insulators of 3d metals HSE06 missed the measured gap by 0.7 eV on average."}, "notes": ["Whether the gap is direct is judged in the zone of the magnetic cell, which is twice as large as the crystal's primitive cell and folds its bands.", "That is with the moments along c, and is only an estimate, since a magnet's band edges may be other states in the two methods.", "The remaining notes are on the crystal's structure and ground state.", "r²SCAN can choose the wrong magnetic order, or give one to a crystal that really has none."], "structure": {"cell": {"a": 5.451, "b": 5.774, "c": 6.247, "alpha": 112.01, "beta": 111.75, "gamma": 100.57}, "sites": [["Ag", "2i", 0.2165, 0.8011, 0.5211], ["Hg", "1a", 0, 0, 0], ["Np", "1e", 0.5, 0.5, 0], ["O", "2i", 0.0898, 0.1016, 0.7591], ["O", "2i", 0.298, 0.6649, 0.8208], ["O", "2i", 0.3943, 0.6354, 0.2651]], "relaxed_in": "r²SCAN", "starting_structure": "a calculated one from the Alexandria database"}, "values": {"band_gap_eV": 0.78, "gap_type": "indirect", "least_direct_gap_eV": 0.91, "band_gap_with_spin_orbit_eV": 0.74, "sizes_of_the_largest_moments_within_atomic_spheres_μB": {"Ag": 0.22, "O": 0.2}}, "ground_state": {"method": "r²SCAN", "program": "dft", "energy_above_hull_meV_per_atom": 58, "band_gap_eV": 0.28, "band_gap_with_spin_orbit_eV": 0.24, "magnetic_order": "antiferromagnetic"}, "notes_on_the_results": {"notes": ["The gap with spin–orbit coupling is HSE06's, less the 0.04 eV that the coupling takes from the gap in r²SCAN on this structure.", "The coupling changes the ground state's gap by at most a third, and on average narrows its direct gaps by under a third of the least one, so the bands are taken not to be inverted by it."]}, "run_times": {"this_property": ["HSE06 single point with band energies, 3 runs (20 atoms, 24 k-points, spin-polarised): from 5.3 min to 11 min (both of those: bands at 5 k-points) on 16 vCPUs, summing to 23 min.", "PBEsol+U single point, 6 runs (20 atoms, 8 k-points, spin-polarised): 21 to 33 s each on 4 vCPUs (Intel Xeon), summing to 2.5 min.", "PBEsol+U search for the lowest filling of the orbitals (20 atoms, 8 k-points, spin-polarised, light settings): 3.6 min on 4 vCPUs (Intel Xeon).", "Together these used 6.6 vCPU-hours."]}}